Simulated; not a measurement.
{"material": "Fm-3m TiN(100) on P-3m1 TiSe₂(0001)", "family": "joints between two conductors", "design": {"substrate": "TiSe2", "film": "TiN", "fit": 1}, "method": "One abrupt interface between two stoichiometric slabs in vacuum, at 0 K, with the film strained to the substrate. Indices are on the axes of each space group's standard setting. Each crystal was relaxed beforehand in r²SCAN+rVV10 in VASP. The learned potential PET-MAD ranked its faces and endings, and with D3 chose the arrangement, and but for magnetic metals and some other magnets set the film's thinning and inner displacements and each slab's far face, which DFT holds as they are. r²SCAN+rVV10 in our DFT code (PAW, 480 eV, dipole correction) relaxed up to 6 Å on each side of the interface, and the same atoms of each slab alone, for up to three pairs of endings. The values are those of the pair with the highest work of separation less the cost of its two cuts, which is the potential's less what the bare slabs gain in DFT.", "check_against_measurements": {"summary": "The works were compared with published values for 30 pairs. The 6 pairs of solid elements, whose values rest on estimated surface energies, were 0.27 J/m² off (root mean square), but the 24 of a metal on a carbide, nitride or boride, mostly measured as liquid drops and then raised by 28% (the median by which the solid metals' calculated surface energies exceed their liquids' measured surface tensions), were 1.3 J/m² too high on average, and their differences hardly beat predicting none (1.15 against 1.26 J/m²). The work functions of 41 faces, nearly all of elements, were 0.31 eV off, and 0.11 eV too low on average. Works between other compounds, and the distance, are unchecked. About a fifth of the library was added after this comparison: most of its magnets, ordered alloys and semimetals, every crystal of over 24 atoms, and those with Pr, Nd or a noble gas.", "properties": {"work of separation": {"bar": "missed, with an error in a change of 1.18 J/m², against a bar of 0.45 and 1.44 for predicting no change", "least_change_taken_as_resolved": "1.45 J/m²"}, "contact potential": {"bar": "missed, with an error in a change of 0.41 eV, against a bar of 0.30 and 0.82 for predicting no change", "least_change_taken_as_resolved": "0.45 eV"}}}, "warnings": ["Nothing tests how far the two crystals would react in time, or whether this interface could be grown. Other faces, endings or oxygen contents can give very different values."], "caution": "Some of these results are doubtful; see the notes after them.", "substrate": {"formula": "TiSe2", "space_group": "P-3m1", "lattice_lengths_A": [3.546, 3.546, 6.074], "face": "(0001)", "cells_in_the_ending": 1, "outer_planes_before_relaxing": "Se, Ti at 1.5 Å", "on_the_relaxed_bare_face": "each element's outermost atom lies at a depth of 0.0 Å for Se and 1.5 Å for Ti", "bare_work_function_eV": 5.5}, "film": {"formula": "TiN", "space_group": "Fm-3m", "lattice_lengths_A": [4.233, 4.233, 4.233], "face": "(100)", "cells_in_the_ending": 1, "outer_planes_before_relaxing": "TiN, TiN at 2.1 Å", "on_the_relaxed_bare_face": "each element's outermost atom lies at a depth of 0.0 Å for N and 0.2 Å for Ti", "note": "The lattice lengths are the unstrained crystal's, and the bare levels the strained film's.", "bare_work_function_eV": 2.86}, "fit": "6 cells of TiN(100) on 5 of TiSe₂(0001), with [01-1] along [1-100], in 54.5 Å² and 102 atoms; the film is strained by +2.6% and −1.3% in the plane and −0.1% along its normal", "values": {"work_of_separation_J_per_m2": 1.24, "shortest_distance_across_A": 2.7, "contact_potential_eV": -2.65}, "standard_errors": {}, "definitions": {"work_of_separation_J_per_m2": "The energy to part the interface into two relaxed slabs, with the film still strained.", "shortest_distance_across_A": "The shortest distance between an atom of the substrate and one of the film.", "contact_potential_eV": "The film's work function less the substrate's, on the bare faces that join."}, "search": ["the learned potential PET-MAD, with D3's dispersion, relaxed 32 placings, and has a work of separation of 1.35 J/m² for this one", "TiSe₂ ends, before relaxing and in one cell of its face, in Se, Ti at 1.5 Å", "TiN ends, before relaxing and in one cell of its face, in TiN, TiN at 2.1 Å"], "other_endings": [], "bonding": "shortest distance across 2.70 Å (Ti–Se, the film's atom first); contacts within 1.17 times their covalent radii and 0.7 Å of both atoms' shortest: Ti–Se 9.2 per nm² at 2.70–2.94 Å", "structure": {"cell_A": [[0.0, 6.142, 0.0], [-8.865, -3.071, 0.0], [0.0, 0.0, 35.84]], "symbols": "Se Ti Se Se Ti Se Se Ti Se Se Ti Se Se Ti Se Se Ti Se Se Ti Se Se Ti Se Se Ti Se Se Ti Se Ti N Ti N Ti N Ti N Ti N Ti N Ti N Ti N Ti N Ti N Ti N Ti N Ti N Ti N Ti N Ti N Ti N Ti N Ti N Ti N Ti N Ti N Ti N Ti N Ti N Ti N Ti N Ti N Ti N Ti N Ti N Ti N Ti N Ti N Ti N Ti N", "substrate_atoms": 30, "positions_from_the_learned_potential_A": [[-5.32, 1.02, 6.77], [-7.1, -0.01, 8.29], [-7.1, 2.05, 9.81], [-5.32, 1.04, 12.72], [-7.09, 0.02, 14.2], [-7.05, 2.04, 15.76], [-1.78, 1.02, 6.77], [-3.55, -0.01, 8.29], [-3.55, 2.05, 9.81], [-1.77, 1.02, 12.73], [-3.55, 0.03, 14.21], [-3.5, 2.05, 15.78], [-3.55, 4.09, 6.77], [-5.33, 3.06, 8.29], [-5.32, -1.02, 9.81], [-3.55, 4.11, 12.72], [-5.32, 3.1, 14.21], [-5.37, -1.02, 15.78], [-7.09, -2.05, 6.77], [-0.01, 6.13, 8.29], [-0.0, 2.05, 9.81], [-7.1, -2.05, 12.73], [-0.0, 0.02, 14.24], [-8.87, -1.01, 15.79], [-0.0, 4.09, 6.77], [-1.78, 3.06, 8.29], [-1.78, 5.12, 9.81], [-0.0, 4.11, 12.73], [-1.77, 3.09, 14.2], [-1.82, 5.11, 15.77], [-1.46, 0.55, 28.9], [-8.84, 2.08, 29.07], [-8.85, 2.08, 26.9], [-1.46, 0.55, 26.92], [-1.46, 0.55, 24.83], [-8.84, 2.08, 24.8], [-8.85, 2.08, 22.69], [-1.46, 0.55, 22.73], [-1.46, 0.56, 20.6], [-8.85, 2.08, 20.59], [-8.85, 2.08, 18.59], [-1.46, 0.56, 18.51], [-1.46, 3.62, 28.9], [-8.84, -0.99, 29.07], [-8.85, -0.99, 26.9], [-1.46, 3.62, 26.92], [-1.46, 3.62, 24.83], [-8.84, -0.99, 24.8], [-8.85, -0.99, 22.69], [-1.46, 3.62, 22.73], [-1.46, 3.6, 20.61], [-8.85, -0.99, 20.59], [-8.85, -0.99, 18.53], [-1.45, 3.61, 18.52], [-4.41, 0.55, 28.9], [-2.93, -0.99, 29.07], [-2.94, -0.99, 26.9], [-4.41, 0.55, 26.92], [-4.41, 0.55, 24.83], [-2.93, -0.99, 24.8], [-2.94, -0.99, 22.68], [-4.41, 0.55, 22.73], [-4.41, 0.54, 20.6], [-2.93, -0.99, 20.58], [-2.9, -0.99, 18.56], [-4.42, 0.55, 18.51], [-4.41, 3.62, 28.9], [-2.93, 2.08, 29.07], [-2.94, 2.08, 26.9], [-4.41, 3.62, 26.92], [-4.41, 3.62, 24.83], [-2.93, 2.08, 24.8], [-2.94, 2.08, 22.69], [-4.41, 3.62, 22.72], [-4.42, 3.62, 20.6], [-2.95, 2.08, 20.59], [-2.97, 2.08, 18.54], [-4.41, 3.62, 18.51], [-7.37, 0.55, 28.9], [-5.89, -0.99, 29.07], [-5.89, -0.99, 26.9], [-7.37, 0.55, 26.92], [-7.37, 0.55, 24.83], [-5.89, -0.99, 24.8], [-5.89, -0.99, 22.69], [-7.37, 0.55, 22.73], [-7.37, 0.53, 20.61], [-5.88, -0.99, 20.59], [-5.86, -0.99, 18.54], [-7.37, 0.54, 18.52], [-7.37, -2.52, 28.9], [-5.89, 2.08, 29.07], [-5.89, 2.08, 26.9], [-7.37, -2.52, 26.92], [-7.37, -2.52, 24.83], [-5.89, 2.08, 24.8], [-5.89, 2.08, 22.68], [-7.37, -2.53, 22.73], [-7.37, -2.51, 20.61], [-5.9, 2.08, 20.58], [-5.92, 2.08, 18.56], [-7.37, -2.51, 18.51]], "relaxed_positions_A": [[-5.32, 1.02, 6.77], [-7.1, -0.01, 8.29], [-7.1, 2.05, 9.81], [-5.32, 1.04, 12.77], [-7.1, 0.02, 14.25], [-7.05, 2.04, 15.83], [-1.78, 1.02, 6.77], [-3.55, -0.01, 8.29], [-3.55, 2.05, 9.81], [-1.76, 1.02, 12.79], [-3.55, 0.02, 14.27], [-3.5, 2.06, 15.82], [-3.55, 4.09, 6.77], [-5.33, 3.06, 8.29], [-5.32, -1.02, 9.81], [-3.56, 4.11, 12.78], [-5.32, 3.09, 14.27], [-5.37, -1.01, 15.82], [-7.09, -2.05, 6.77], [-0.01, 6.13, 8.29], [-0.0, 2.05, 9.81], [-7.11, -2.05, 12.79], [-0.0, 0.01, 14.32], [-8.87, -1.0, 15.83], [-0.0, 4.09, 6.77], [-1.78, 3.06, 8.29], [-1.78, 5.12, 9.81], [-0.0, 4.12, 12.78], [-1.78, 3.09, 14.25], [-1.82, 5.11, 15.83], [-1.46, 0.53, 28.9], [-8.84, 2.07, 29.07], [-8.85, 2.07, 26.91], [-1.46, 0.54, 26.92], [-1.46, 0.54, 24.83], [-8.85, 2.07, 24.8], [-8.85, 2.07, 22.69], [-1.46, 0.54, 22.73], [-1.46, 0.55, 20.62], [-8.85, 2.07, 20.57], [-8.85, 2.07, 18.58], [-1.46, 0.55, 18.54], [-1.46, 3.61, 28.9], [-8.84, -1.0, 29.07], [-8.85, -1.0, 26.91], [-1.46, 3.61, 26.92], [-1.46, 3.61, 24.83], [-8.85, -1.0, 24.8], [-8.85, -1.0, 22.7], [-1.46, 3.61, 22.73], [-1.46, 3.59, 20.62], [-8.85, -1.0, 20.59], [-8.85, -1.0, 18.53], [-1.46, 3.59, 18.54], [-4.41, 0.53, 28.9], [-2.93, -1.0, 29.07], [-2.94, -1.0, 26.91], [-4.41, 0.54, 26.92], [-4.41, 0.54, 24.83], [-2.94, -1.0, 24.8], [-2.94, -1.0, 22.69], [-4.41, 0.54, 22.73], [-4.41, 0.54, 20.61], [-2.93, -1.0, 20.57], [-2.89, -1.0, 18.55], [-4.41, 0.53, 18.53], [-4.41, 3.61, 28.9], [-2.93, 2.07, 29.07], [-2.94, 2.07, 26.91], [-4.41, 3.61, 26.92], [-4.41, 3.61, 24.83], [-2.94, 2.07, 24.8], [-2.94, 2.08, 22.69], [-4.41, 3.61, 22.73], [-4.41, 3.61, 20.61], [-2.94, 2.07, 20.58], [-2.98, 2.07, 18.53], [-4.41, 3.61, 18.53], [-7.37, 0.53, 28.9], [-5.89, -1.0, 29.07], [-5.89, -1.0, 26.91], [-7.37, 0.54, 26.92], [-7.37, 0.54, 24.83], [-5.89, -1.0, 24.8], [-5.89, -1.0, 22.69], [-7.37, 0.54, 22.73], [-7.37, 0.52, 20.62], [-5.89, -1.0, 20.58], [-5.86, -1.0, 18.53], [-7.37, 0.52, 18.54], [-7.37, -2.54, 28.9], [-5.89, 2.07, 29.07], [-5.89, 2.07, 26.91], [-7.37, -2.54, 26.92], [-7.37, -2.53, 24.83], [-5.89, 2.07, 24.8], [-5.89, 2.08, 22.69], [-7.37, -2.54, 22.73], [-7.36, -2.52, 20.62], [-5.9, 2.07, 20.57], [-5.94, 2.07, 18.55], [-7.37, -2.52, 18.54]], "largest_force_eV_per_A": 0.015}, "notes_on_the_results": {"warnings": ["TiSe₂ has few states at its Fermi level, which its faces, strain or doping can therefore move, and it's calculated without spin–orbit coupling."]}, "run_times": ["structure search with the learned potential PET-MAD and D3 (102 atoms): 138 s on 16 vCPUs (AMD EPYC).", "r²SCAN+rVV10 relaxation of a slab in our DFT code, 3 runs (30 to 102 atoms): 51 to 233 s each on 16 vCPUs (AMD EPYC).", "r²SCAN+rVV10 single point of a slab in our DFT code (102 atoms): 367 s on 60 vCPUs (Intel Xeon).", "r²SCAN+rVV10 single point of a slab in our DFT code, 2 runs (30 to 72 atoms): 61 to 267 s each on 16 vCPUs (AMD EPYC, Intel Xeon)."]}